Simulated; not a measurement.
{"formula": "CeNiSb2", "space_group": "P2_1/m", "property": "relaxed structure and formation energy", "method": {"name": "r²SCAN", "program": "dft", "known_error": "On compounds other than oxides and halides in our tests, it missed measured formation enthalpies by 0.06 eV per atom and volumes by 1.6% on average."}, "notes": ["A learned potential took the relaxation's first steps, and DFT finished it. No distortion of lower symmetry was looked for, except any that an order of spins or orbitals brings, so the crystal may be unstable against one.", "The values with spin–orbit coupling rest on a further run, with no atom moved and the spins started along c. All the others leave it out.", "The hull is built from a list of measured and predicted phases of these elements, in the same method. Most of those were relaxed by a learned potential and then loosely by DFT, which in a few left the potential's cell as it was.", "In our tests the cohesive energies of 22 transition metals missed by 0.4 eV per atom on average, and a compound carries its elements' errors in proportion.", "The states at the Fermi level are averaged over about 0.1 eV.", "A label such as Sb1 counts that element's sites, in the structure's order.", "The formation energy is relative to fcc Ce, ferromagnetic fcc Ni and rhombohedral Sb.", "r²SCAN leaves the 4f electron of trivalent Ce at the Fermi level, which can make an insulator a metal. A partly filled 4f shell has several states in r²SCAN, and a calculation can end in one that is up to 0.1 eV per atom above the lowest.", "r²SCAN can give a metal moments that are too large, or that the real one lacks, and can choose the wrong order.", "The moment on Ce is the spin alone, without the orbital moment, which opposes the spin and is usually larger."], "structure": {"cell": {"a": 4.421, "b": 4.376, "c": 9.804, "beta": 91.01}, "sites": [["Ce", "2e", 0.2399, 0.25, 0.2392], ["Ni", "2e", 0.7934, 0.25, 0.0012], ["Sb", "2e", 0.2788, 0.25, 0.8708], ["Sb", "2e", 0.7507, 0.25, 0.4995]], "relaxed_in": "r²SCAN", "before_relaxation": {"source": "a calculated one from the Materials Project", "space_group": "P4/nmm", "origin_choice": 2, "cell": {"a": 4.389, "c": 9.691}, "sites": [["Ce", "2c", 0.25, 0.25, 0.2382], ["Ni", "2a", 0.75, 0.25, 0], ["Sb", "2b", 0.75, 0.25, 0.5], ["Sb", "2c", 0.25, 0.25, 0.866]]}}, "values": {"formation_energy_eV_per_atom": -0.809, "energy_above_hull_meV_per_atom": 25, "cohesive_energy_eV_per_atom": 4.24, "band_gap_eV": 0.0, "states_at_fermi_level_per_eV_per_atom": 0.74, "unenhanced_sommerfeld_coefficient_mJ_per_K2_per_mol_of_atoms": 1.73, "density_g_per_cm3": 7.75, "volume_Å3_per_atom": 23.71, "magnetic_order": "ferrimagnetic", "kind_of_order_is_decided_in_this_method": true, "net_moment_μB_per_formula_unit": 0.02, "formation_energy_with_spin_orbit_eV_per_atom": -0.808, "band_gap_with_spin_orbit_eV": 0.0, "states_at_fermi_level_with_spin_orbit_per_eV_per_atom": 0.76, "dimensions_of_bonding": 3, "is_polar": false, "nearest_neighbours_Å": {"Ni–Sb": 2.52, "Ce–Ni": 3.03, "Sb–Sb": 3.11}, "neighbours": {"Ce": "4 Ni (1 at 3.03, 2 at 3.22 and 1 at 3.41 Å) and 8 Sb at 3.25 to 3.38 Å [1 more Sb at 3.62 Å]", "Ni": "4 Sb (1 at 2.52, 2 at 2.55 and 1 at 2.59 Å), 2 Ni at 2.85 Å and 4 Ce (1 at 3.03, 2 at 3.22 and 1 at 3.41 Å) [2 more Ni at 3.39 Å]", "Sb1": "4 Ni (1 at 2.52, 2 at 2.55 and 1 at 2.59 Å) and 4 Ce (2 at 3.25 and 2 at 3.34 Å) [1 more Ce at 3.62 Å]", "Sb2": "4 Sb at 3.11 Å and 4 Ce (3 at 3.37 and 1 at 3.38 Å)"}, "lowest_mixture_of_other_formulas": [{"formula": "CeSb", "space_group": "Fm-3m", "share_of_atoms": 0.5, "formation_energy_eV_per_atom": -1.414, "structure_is_from": "the Materials Project"}, {"formula": "NiSb", "space_group": "P6_3/mmc", "share_of_atoms": 0.5, "formation_energy_eV_per_atom": -0.255, "structure_is_from": "the Materials Project"}], "energy_above_that_mixture_meV_per_atom": 25}, "measured": ["The measured magnetic order of its Ce atoms is ferromagnetic, at low temperature, for the crystal whose published structure has space group P4/nmm (quoted by Datta et al., arXiv:2204.11078, 2022).", "The measured Curie temperature of its Ce atoms is 6 K, for the crystal whose published structure has space group P4/nmm (quoted by Datta et al., arXiv:2204.11078, 2022).", "A real order can be non-collinear, or repeat over a longer distance than any of the few arrangements that are calculated."], "notes_on_the_results": {"notes": ["The crystal's relaxation began in space group P4/nmm with 8 atoms in the primitive cell, and didn't keep that symmetry.", "Another structure of this formula, one from the Materials Project in space group P4/nmm, lies 3 meV per atom above the crystal, which counts as a tie, and has nearly the same volume."]}, "run_times": {"relaxation_and_ground_state": ["r²SCAN single point, 10 runs: from 19 s (8 atoms, 256 k-points, light settings) to 17 min (16 atoms, 128 k-points, spin-polarised, light settings) on 4 vCPUs, summing to 51 min.", "r²SCAN single point, 5 runs (16 atoms, spin-polarised): from 42 s (128 k-points, light settings) to 3.7 min (256 k-points) on 16 vCPUs, summing to 9.3 min.", "r²SCAN single point (16 atoms, 240 k-points, spin-polarised): 2.4 min on one H100 GPU.", "r²SCAN relaxation, 2 runs (8 atoms, spin-polarised): 5.1 min (216 k-points, 6 steps) and 5.4 min (486 k-points, 4 steps) on 4 vCPUs (Intel Xeon).", "r²SCAN relaxation, 2 runs (16 atoms, spin-polarised): 29 s (108 k-points, 5 steps) and 51 s (240 k-points, 4 steps) on one H100 GPU.", "r²SCAN relaxation, 3 runs (16 atoms, spin-polarised): from 3.3 min (240 k-points, 4 steps) to 40 min (240 k-points, 5 steps) on 16 vCPUs, summing to 54 min.", "r²SCAN relaxation, unconverged (16 atoms, 108 k-points, spin-polarised, 30 steps): 3.1 min on one H100 GPU.", "r²SCAN single point with band energies (8 atoms, 486 k-points, bands at 342 k-points, spin-polarised): 3.4 min on 16 vCPUs (AMD EPYC).", "r²SCAN single point with density of states (8 atoms, 120 k-points, 960-point k-mesh for the density of states, spin-polarised): 18 s on one H100 GPU.", "r²SCAN+SOC single point with density of states (8 atoms, 120 k-points, 960-point k-mesh for the density of states): 13 min on 16 vCPUs (AMD EPYC).", "Together these used 25 vCPU-hours and 7.1 min of an H100."]}}